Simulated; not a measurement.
{"property": "XPS core-level shifts at a defect", "host": "Hf₀.₅Zr₀.₅O₂ in hafnia's polar orthorhombic form, with Hf and Zr in alternate (001) planes", "formula": "HfZrO4", "space_group": "Pc", "defect": "a vacancy of O next to a vacancy of O", "symbol": "v_O–v_O(+2)", "charge": 2, "series": ["Core-level shifts of the host's atoms around native defects in Hf₀.₅Zr₀.₅O₂ in hafnia's polar orthorhombic form, with Hf and Zr in alternate (001) planes"], "method": "Every value is calculated by DFT, and not measured, in the plane-wave PAW program VASP 6.6.1. The cell has 144 sites, on a lattice from r²SCAN in our DFT code, with one mean-value k-point, a cutoff of 410 eV and the PAW files Hf_sv_GW, O and Zr_sv. The start is the lowest state of this charge in an earlier search of many sites, shapes and spins, in r²SCAN and HSE06. Its relaxation is in the meta-GGA r²SCAN, as a closed shell. That state's bonds, charges and core levels are used to choose at most three atoms, within 5.5 Å of the defect. On that structure, r²SCAN, the screened hybrid HSE06 and the GGA PBEsol give each one's binding energy as the difference of two total energies (ΔSCF), without and with a whole core hole. Its electron leaves the cell, the valence electrons relax, and the atoms and the other core electrons are held. The hole has no spin, and there is no spin–orbit coupling. Such an energy holds a constant of the PAW file, so only its shift is given, from a reference in the same supercell. Our own code aligns each cell with the perfect one by its far atoms' core levels, and takes out the potential of a charged defect's images, as Kumagai and Oba's point charges (Phys. Rev. B 89, 195205) in the crystal's calculated static permittivity. Bader charges are from critic2, with the smooth valence density summed in the whole density's basins, so they can differ from all-electron ones. The warm-ups start from neutral atoms' density, which in a charged cell draws a harmless warning from VASP's mixer (BRMIX).", "definitions": "A positive shift is to a higher binding energy. It's that between two peaks of one sample, with one Fermi level, in the limit of few defects. A defect that moves the Fermi level also moves all the peaks together, which isn't counted. A charged defect's own potential is counted, with no screening by free carriers or by a nearby defect of the other sign. The initial-state part is from the Kohn–Sham core level in the ground state, and the screening part is the rest, which is negative where the electrons screen the hole better than at the reference. The final state is the one that an SCF with a closed shell reached, and there are no satellites, widths or intensities. Few atoms lie beside a dilute defect, so a shift doesn't show that its peak could be seen. A small v is a vacancy.", "lab_check": "This method missed its lab check, whose mark was a mean miss of 25%. On 36 shifts of a host's atom with one or two known bonds changed, r²SCAN's mean miss was 0.63 eV, or 56% of the measured shifts' mean size (59% in HSE06 and 52% in PBEsol). Of the 34 that were measured at 0.3 eV or more, it gave 33 the right sign and 1 almost no shift, but it gave the smaller shift of Si–H in silicon the wrong sign. All are lines of O, C, Si, Ge or As, so no metal's line was checked, and none was measured at a lone defect in a bulk crystal. They are of the same bond at a surface, at an interface or in a film, where its strain, screening and charge differ. Our shift was too large in 13 of the 14 where our defect was charged (mostly O–H), and too small in 15 of the 22 where it was neutral. On 6 shifts between two forms of a guest, mostly in heavily doped or implanted samples, r²SCAN's mean miss was 2.55 eV (89%), with every sign right. Most of that miss is from two shifts in SiO₂ between forms of opposite charge, which it made about 2.5 times too large.", "known_error": "In our tests in r²SCAN, a cell about twice as large moved 35 shifts at 16 charged defects by a mean 0.02 eV (1.5% of their mean size) and at most 0.08, and 12 shifts at 6 neutral ones by a mean 0.04 eV (6%) and at most 0.15, at a deep defect in silicon. A cutoff of 600 eV with harder PAW files for the light elements moved 20 shifts by a mean 0.01 eV (0.7%). Like atoms' core levels in the perfect cells differ by up to 0.04 eV, and mostly by under 0.01, so a shift of under 0.1 eV means little. Searching 61 defects again, with three times the random moves, found a lower state at 7 of their 183 stable charges (4%).", "notes": ["Any electrons in the empty site are counted in its neighbours' Bader charges, and can be shared out unevenly among like atoms, so only their sum is reliable.", "In our tests on a few gas molecules, this PAW file for Hf, with its frozen core, made Hf 4f shifts from the HfO₂ molecule's line about 0.3 eV (19%) larger than all-electron ΔSCF's in PySCF."], "lines": [{"line": "Hf 4f", "atom": "Hf1", "which": "the Hf whose bonds the defect changes most, or one of several such, which is on or near a site of its own, 1.9 Å from the nearest part of the defect", "neighbours_in_r²SCAN": "6 O at 2.05 to 2.72 Å", "Bader_charge_in_r²SCAN_e": 2.22, "against": "the line of Hf in the perfect crystal", "shift_eV": {"r²SCAN": 0.04, "HSE06": 0.05, "PBEsol": 0.14}, "agreement_between_methods": "The three methods don't settle the sign, as at least one is within 0.1 eV of zero. They span 0.10 eV.", "parts_in_r²SCAN_eV": {"initial_state": 0.44, "screening": -0.4}, "alignment_and_images_included_in_r²SCAN_eV": 0.2, "reference_sites_in_r²SCAN": [{"neighbours": "7 O at 2.04 to 2.25 Å", "Bader_charge_e": 2.66}]}, {"line": "O 1s", "atom": "O6", "which": "of the O at and around the defect, the one with the largest initial-state shift, which is on or near a site of its own, 2.3 Å from the nearest part of the defect", "neighbours_in_r²SCAN": "2 Hf at 2.09 to 2.72 Å and 2 Zr at 2.12 to 2.30 Å", "Bader_charge_in_r²SCAN_e": -1.37, "against": "the line of O on the same kind of site in the perfect crystal", "shift_eV": {"r²SCAN": 0.66, "HSE06": 0.68, "PBEsol": 0.62}, "shift_from_the_mean_line_of_all_its_sites_eV": {"r²SCAN": 0.44, "HSE06": 0.45, "PBEsol": 0.4}, "agreement_between_methods": "The three methods agree on the sign. They span 0.06 eV, or 9% of their mean size.", "parts_in_r²SCAN_eV": {"initial_state": 0.84, "screening": -0.18}, "alignment_and_images_included_in_r²SCAN_eV": 0.2, "reference_sites_in_r²SCAN": [{"share": 0.25, "neighbours": "2 Hf at 2.12 to 2.24 Å and 2 Zr at 2.15 to 2.26 Å", "Bader_charge_e": -1.34, "shift_from_the_mean_eV": 0.21}, {"share": 0.25, "neighbours": "2 Hf at 2.13 to 2.25 Å and 2 Zr at 2.13 to 2.26 Å", "Bader_charge_e": -1.34, "shift_from_the_mean_eV": 0.23}, {"share": 0.25, "neighbours": "2 Hf at 2.04 to 2.13 Å and 1 Zr at 2.17 Å", "Bader_charge_e": -1.32, "shift_from_the_mean_eV": -0.22}, {"is_this_atom's": true, "share": 0.25, "neighbours": "2 Zr at 2.04 to 2.16 Å and 1 Hf at 2.13 Å", "Bader_charge_e": -1.32, "shift_from_the_mean_eV": -0.22}]}, {"line": "Zr 3d", "atom": "Zr2", "which": "the Zr whose bonds the defect changes most, or one of several such, which is on or near a site of its own, 2.2 Å from the nearest part of the defect", "neighbours_in_r²SCAN": "6 O at 2.04 to 2.24 Å", "Bader_charge_in_r²SCAN_e": 2.17, "against": "the line of Zr in the perfect crystal", "shift_eV": {"r²SCAN": -0.95, "HSE06": -1.08, "PBEsol": -0.79}, "agreement_between_methods": "The three methods agree on the sign. They span 0.29 eV, or 31% of their mean size.", "parts_in_r²SCAN_eV": {"initial_state": -0.39, "screening": -0.56}, "alignment_and_images_included_in_r²SCAN_eV": 0.18, "reference_sites_in_r²SCAN": [{"neighbours": "7 O at 2.04 to 2.26 Å", "Bader_charge_e": 2.67}]}], "structure_in_r²SCAN": {"shape": "A 3-fold site of O is empty. A 4-fold site of O is empty. The two empty sites are 3.36 Å apart. Of the host's other atoms, these have drawn together: Hf–O from 3.28 to 2.72 Å. The empty site of O is of kind 3 of 4, which has 2 Hf at 2.04 to 2.13 Å and 1 Zr at 2.17 Å in the perfect crystal. The empty site of O is of kind 1 of 4, which has 2 Hf at 2.12 to 2.24 Å and 2 Zr at 2.15 to 2.26 Å in the perfect crystal.", "largest_force_eV_per_Å": 0.03, "triplet_above_the_closed_shell_at_this_structure_and_k_point_eV": 1.17, "nearest_and_most_shifted_atoms": {"columns": "atom, x, y and z (Å from the defect's middle), Bader charge (e), and initial-state shift (eV; Hf 4f, O 1s and Zr 3d) from its own site in the perfect crystal, or for one of the defect's own atoms from its reference", "rows": ["Hf1 1.154 -0.522 -0.071 +2.22 +0.44", "Zr2 0.837 -2.752 2.289 +2.17 -0.39", "Hf3 -1.459 -2.698 -0.255 +2.50 +0.04", "O4 -0.434 3.376 -1.507 -1.36 +0.65", "Zr5 -1.776 -0.316 2.269 +2.55 +0.21", "O6 -0.712 1.087 1.090 -1.37 +0.84", "Hf7 -1.692 2.407 -0.193 +2.62 +0.22", "O8 -0.403 -1.170 -1.357 -1.37 +0.56", "Zr9 0.890 2.435 -2.972 +2.63 +0.27", "O10 2.571 0.773 -0.999 -1.34 +0.63", "O11 -0.967 -3.662 1.543 -1.33 +0.34", "O12 -0.442 -1.363 3.496 -1.35 +0.29", "O13 -2.758 -1.630 0.987 -1.34 +0.34", "O14 2.383 -1.744 1.031 -1.32 +0.67", "O15 -2.366 0.740 -1.094 -1.32 +0.30", "O16 -0.905 1.356 -3.516 -1.33 +0.25", "O17 -2.908 3.384 1.062 -1.32 +0.50", "Zr18 -1.820 4.721 -2.779 +2.68 +0.48"]}, "primitive_cell_Å": ["0.0000 5.0511 0.0000", "-0.0077 0.0000 5.0781", "5.2654 0.0000 -0.0080"], "supercell_matrix": [[-2, 1, -1], [1, -2, -1], [-1, -2, 1]], "nearest_image_Å": 12.5}, "run_times": ["r²SCAN relaxation in VASP, with core levels and a triplet's single point (142 atoms): 1,296 s on 16 vCPUs (AMD EPYC).", "r²SCAN relaxation of the perfect cell in VASP, with core levels (144 atoms): 748 s on 16 vCPUs (AMD EPYC).", "r²SCAN single point in VASP, and its Bader charges in critic2, 2 runs (142 to 144 atoms): 180 to 243 s each on 16 vCPUs (AMD EPYC).", "r²SCAN single points without a core hole and with each, in VASP, from a semilocal warm-up, 4 runs (142 to 144 atoms): 438 to 1,100 s each on 16 vCPUs (AMD EPYC, Intel Xeon).", "HSE06 single point without a core hole, in VASP, from a semilocal warm-up, 2 runs (142 to 144 atoms): 1,276 to 1,336 s each on 16 vCPUs (AMD EPYC, Intel Xeon).", "HSE06 single point with a core hole, in VASP, from a semilocal warm-up, 9 runs (142 to 144 atoms): 953 to 1,666 s each on 16 vCPUs (AMD EPYC, Intel Xeon).", "PBEsol single points without a core hole and with each, in VASP, from a semilocal warm-up, 4 runs (142 to 144 atoms): 208 to 874 s each on 16 vCPUs (AMD EPYC, Intel Xeon).", "PBEsol single point without a core hole, in VASP, from a semilocal warm-up (144 atoms): 122 s on 16 vCPUs (AMD EPYC)."]}